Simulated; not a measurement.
{"formula": "Cs2MoI6", "space_group": "Fm-3m", "property": "band gap", "method": {"name": "HSE06, without phonons or spin–orbit coupling", "program": "dft", "known_error": "In our one test on a magnet of a 4d or 5d metal HSE06's gap was about 2 eV wider than the measured one, and in 44 magnetic insulators of 3d metals it missed by 0.7 eV on average."}, "notes": ["Whether the gap is direct is judged in the zone of the magnetic cell, which is twice as large as the crystal's primitive cell and folds its bands.", "Spin–orbit coupling, which is left out, may narrow or close this gap.", "In our tests on 207 iodides, it took 0.2 eV off the gap in the median, and up to 0.5.", "HSE06 with spin–orbit coupling isn't set up here for magnets.", "An atomic sphere holds only a third to three quarters of a 4d or 5d ion's spin.", "The remaining notes are on the crystal's structure and ground state.", "r²SCAN+U+rVV10 can choose the wrong magnetic order, or give one to a crystal that really has none."], "caution": "The crystal's structure or ground state is in some doubt; see the notes after the results.", "values": {"band_gap_eV": 0.46, "gap_type": "direct", "least_direct_gap_eV": 0.46, "band_gap_with_spin_orbit_eV": null, "sizes_of_the_largest_moments_within_atomic_spheres_μB": {"Mo": 1.73}}, "structure": {"cell": {"a": 11.433}, "sites": [["Cs", "8c", 0.25, 0.25, 0.25], ["Mo", "4a", 0, 0, 0], ["I", "24e", 0.2468, 0, 0]], "relaxed_in": "r²SCAN+U+rVV10 (U = 2.7 eV on Mo)", "starting_structure": "a calculated one, made by putting other elements into a structure from the Materials Project or the Crystallography Open Database and relaxing it with the learned potential PET-OMat"}, "ground_state": {"method": "r²SCAN+U+rVV10", "program": "dft", "energy_above_hull_meV_per_atom": 48, "band_gap_eV": 0.0, "band_gap_with_spin_orbit_eV": 0.0, "magnetic_order": "antiferromagnetic"}, "notes_on_the_results": {"notes": ["The remaining notes are on the crystal's structure and ground state.", "The crystal comes out as a metal with its U, which suits insulators: a U favours moments, and an order of charges or orbitals that would open a gap can be missed.", "Spin–orbit coupling takes the ground state's density of states at the Fermi level from 1.16 to 0.84 per eV per atom. So large a change may come from a sharp peak, and is then unreliable."]}, "run_times": {"this_property": ["HSE06 single point with band energies, 3 runs (18 atoms, 3×3×3 k-mesh, spin-polarised): from 61 s (bands at 7 k-points) to 94 s (bands at 5 k-points) on 32 vCPUs (Intel Xeon), summing to 3.8 min.", "PBEsol+U single point, 6 runs (18 atoms, 4 k-points, spin-polarised): 15 to 25 s each on 4 vCPUs (Intel Xeon), summing to 1.8 min.", "PBEsol+U search for the lowest filling of the orbitals (18 atoms, 4 k-points, spin-polarised, light settings): 16 s on 4 vCPUs (Intel Xeon).", "Together these used 2.1 vCPU-hours."]}}